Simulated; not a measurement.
{"formula": "MnPd9Ag2", "space_group": "P4/mmm", "property": "magnetocrystalline anisotropy and orbital moments", "method": {"name": "r²SCAN with spin–orbit coupling, in the projected form, by second variation, summed by tetrahedra", "program": "dft", "known_error": "On 20 ferromagnetic metals in our tests, given their measured structures and orders, it had the measured easy direction for 16 and the anisotropy constant within a factor of two for 10, but another order can reverse its sign. r²SCAN has no unique form for spins that can tilt. On 60 random magnets with small cells, in the DFT code but with smearing, older PAW data and coarser k-meshes, the spin–orbit part in its multicollinear form, which we trust less, differed from the projected form's by a median of 21%, and had the other sign for 6. In the projected form, second variation came within 10% of self-consistent runs for 56 of the 58 of those that had both."}, "notes": ["The anisotropy is for 0 K, and includes the dipolar energy. We haven't tested the orbital moments against measurements.", "An element's sites are numbered as they come in the structure.", "The remaining notes are on the crystal's structure and ground state.", "r²SCAN can give a metal moments that are too large, or that the real one lacks, and can choose the wrong order."], "structure": {"cell": {"a": 3.936, "c": 11.813}, "sites": [["Mn", "1a", 0, 0, 0], ["Pd", "1c", 0.5, 0.5, 0], ["Pd", "2e", 0, 0.5, 0.5], ["Pd", "2h", 0.5, 0.5, 0.3304], ["Pd", "4i", 0, 0.5, 0.1617], ["Ag", "2g", 0, 0, 0.3317]], "relaxed_in": "r²SCAN", "starting_structure": "a calculated one from the Alexandria database"}, "values": {"anisotropy_constant_MJ_per_m3": -0.16, "anisotropy_energy_meV_per_magnetic_atom": -0.18, "easy_plane_at_right_angles_to": "c", "direction_is_clear_of_the_k_point_error": true, "field_that_turns_it_out_of_the_plane_T": 0.99, "spin_magnetisation_T": 0.39, "orbital_moments_μB": {"spins along c": {"Mn": 0.014, "Pd1": 0.021, "Pd2": 0.018, "Pd3": 0.02, "Pd4": 0.023}, "spins along a": {"Mn": 0.015, "Pd1": 0.023, "Pd2": 0.017, "Pd3": 0.024, "Pd4": 0.023}}}, "ground_state": {"method": "r²SCAN", "program": "dft", "energy_above_hull_meV_per_atom": 12, "magnetic_order": "ferromagnetic"}, "notes_on_the_results": {"notes": ["Spin–orbit coupling is added to the collinear state by second variation. In r²SCAN the spin moments within atomic spheres are Mn 4.18, Pd1 0.29, Pd2 0.15, Pd3 0.19, Pd4 0.26 μB.", "The spins lie in the plane at right angles to c. Along c they cost 0.178 meV per magnetic atom more, so K = −0.156 MJ/m³, to within about 0.060 from the k-points and how they are summed.", "In meV per magnetic atom, the energy along a less that along c is made of −0.071 from spin–orbit coupling in second variation with smearing, −0.026 from removing the smearing and −0.082 from the dipolar fields between the atoms (without a sample's shape). Half the change in each element's spin–orbit energy is Mn −0.023, Pd −0.057, Ag +0.015. That splits what two elements cause together equally between them, and would add up to the first part if second order were exact.", "Orbital moments are means over a site's atoms, projected on orthogonalised (Löwdin) atomic orbitals, in second variation, and positive where parallel to the atom's spin.", "As a magnet it has no easy axis, and so no magnetic hardness.", "The dipolar part is summed over the spin density of the run without spin–orbit coupling. It leaves out each atom's field on itself, taking an atom to be all the points that lie nearest to it.", "In its projected form, r²SCAN sees the spin density only along the direction that is being tested, so a tilt of the spins away from that direction has no exchange field.", "The finest k-mesh has 1,600 points. The directions' energies are summed on it by tetrahedra, which have no smearing but converge more slowly with the k-mesh. The density, the spin and orbital moments and the elements' shares have a Gaussian smearing of 0.1 eV. The PAW data and the cutoff, of 528 eV, are the defaults of the DFT code."]}, "run_times": {"this_property": ["r²SCAN single point (12 atoms, 200 k-points, spin-polarised): 38 s on 4 vCPUs (Intel Xeon).", "NumPy and SciPy, dipolar sum over the spin density: 7 s on 4 vCPUs (Intel Xeon).", "r²SCAN single point with force-theorem magnetic anisotropy, continued from the converged state (12 atoms, 200 k-points, 1,600-point k-mesh for the non-self-consistent bands, spin-polarised): 5.2 min on 4 vCPUs (Intel Xeon).", "Together these used 24 vCPU-minutes."]}}